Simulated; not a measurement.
{"formula": "C13H11N3O2", "space_group": "P-1", "property": "band gap", "method": {"name": "HSE06, without phonons or spin–orbit coupling, but for the values that name the coupling", "program": "dft", "known_error": ""}, "notes": ["HSE06's band edges were sought on its k-mesh, at points where the ground state's bands lie at or near their edges, and where its own levels pointed to a narrower gap. So a place that symmetry doesn't fix is usually taken from those bands, and is only rough.", "Coordinates of k are in the reciprocal axes of the conventional cell."], "values": {"band_gap_eV": 2.81, "gap_type": "indirect", "valence_top_at": "zone-boundary point k = (0.5, 0, 0)", "conduction_bottom_at": "zone-boundary point k = (0, 0.5, 0.5)", "least_direct_gap_eV": 2.97, "least_direct_gap_at": "near k = (−0.2, 0.43, 0.4)", "band_gap_with_spin_orbit_eV": 2.81}, "structure": {"cell": {"a": 7.524, "b": 8.512, "c": 9.322, "alpha": 67.9, "beta": 76.64, "gamma": 86.52}, "sites": [["C", "2i", 0.0385, 0.0652, 0.2028], ["C", "2i", 0.0494, 0.219, 0.6089], ["C", "2i", 0.0713, 0.0378, 0.6574], ["C", "2i", 0.1603, 0.996, 0.1049], ["C", "2i", 0.1631, 0.816, 0.1569], ["C", "2i", 0.2096, 0.9626, 0.5635], ["C", "2i", 0.2694, 0.0988, 0.9581], ["C", "2i", 0.2769, 0.7467, 0.0514], ["C", "2i", 0.2778, 0.569, 0.0908], ["C", "2i", 0.3385, 0.5242, 0.6823], ["C", "2i", 0.3473, 0.7035, 0.5634], ["C", "2i", 0.38, 0.0278, 0.8602], ["C", "2i", 0.3837, 0.8515, 0.907], ["H", "2i", 0.0308, 0.2017, 0.1656], ["H", "2i", 0.1123, 0.449, 0.4246], ["H", "2i", 0.2018, 0.4681, 0.7118], ["H", "2i", 0.217, 0.2742, 0.3914], ["H", "2i", 0.2642, 0.2351, 0.9254], ["H", "2i", 0.3105, 0.7105, 0.4543], ["H", "2i", 0.3726, 0.5214, 0.7908], ["H", "2i", 0.4358, 0.447, 0.6333], ["H", "2i", 0.4656, 0.1052, 0.7476], ["H", "2i", 0.4721, 0.7952, 0.8312], ["H", "2i", 0.481, 0.7654, 0.5333], ["O", "2i", 0.2136, 0.7947, 0.6382], ["O", "2i", 0.3107, 0.0404, 0.4353], ["N", "2i", 0.0642, 0.7125, 0.2985], ["N", "2i", 0.1447, 0.3247, 0.4686], ["N", "2i", 0.2794, 0.4245, 0.1183]], "relaxed_in": "r²SCAN+rVV10", "starting_structure": "a measured one from the Crystallography Open Database"}, "ground_state": {"method": "r²SCAN+rVV10", "program": "dft", "energy_above_hull_meV_per_atom": 202, "band_gap_eV": 2.15, "magnetic_order": "none"}, "notes_on_the_results": {"notes": ["Spin–orbit coupling doesn't change the gap in r²SCAN on this structure, and so is taken not to change HSE06's.", "The remaining notes are on the crystal's structure and ground state.", "Its volume ends 7% smaller than in the measured structure from which it began. The calculation leaves out thermal and zero-point expansion."]}, "run_times": {"this_property": ["HSE06 single point with band energies (58 atoms, 18 k-points, bands at 7 k-points): 33 s on 32 vCPUs (Intel Xeon).", "r²SCAN single point, 2 runs (58 atoms): 10 s (18 k-points) and 30 s (80 k-points) on 16 vCPUs (Intel Xeon).", "r²SCAN single point with band energies, 2 runs (58 atoms, 18 k-points): 14 s (bands at 89 k-points) and 15 s (bands at 52 k-points) on 16 vCPUs (AMD EPYC).", "r²SCAN+SOC single point with band energies (58 atoms, 18 k-points, with a search for the band edges over many further k-points): 23 s on 16 vCPUs (AMD EPYC).", "Together these used 42 vCPU-minutes.", "Of these, the runs added for a study of the band edges with spin–orbit coupling (methods run: r²SCAN, r²SCAN+SOC) used 25 vCPU-minutes.", "A calculation may also rest on runs that weren't added for it."]}}